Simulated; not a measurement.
{"material": "amorphous Y₀.₆Lu₀.₄O₁.₅ on GaP", "family": "amorphous insulators on silicon, germanium and other cubic channels", "design": {"channel": "GaP", "host": "Y", "guest": "Lu", "share": 0.4, "nitrogen": 0}, "what": "one cell of amorphous Y₀.₆Lu₀.₄O₁.₅", "formula": "Lu16Y24O60", "method": "Quenched from the melt with the learned potential PET-MAD, which also gave the vibrations, and relaxed with its cell in r²SCAN (our DFT code). The gap with vibrations is from one snapshot, so its difference from the gap at rest is noisy. A gap is at Γ. It passes over one filled level for every 20 anions, and up to as many empty ones that are spread over fewer than ten atoms. The optical permittivity is from r²SCAN in VASP.", "check_against_measurements": {"summary": "This method failed its check, against internal photoemission from one group on 12 channels and photoemission from seven groups on silicon. Between channels, a change in the insulator's conduction edge over the channel's valence edge was 0.68 eV off (root mean square), where 0.5 was allowed and predicting no change gives 0.70. A change of insulator was 0.69 eV off for electrons, against 0.64, and 0.87 for holes, against 0.92. Without silica, both were about twice as far off as predicting no change. Against internal photoemission, the conduction edges of insulators other than silica lay 0.5 eV too low on silicon, on average, and 0.5 eV too high on germanium. Barriers for holes were 0.7 eV too high on average, and Al₂O₃'s and HfO₂'s on silicon 0.9 to 2.3 eV too high. Nine of the alloy channels weren't compared, SiGe among them. The channel's gap, which the barrier for electrons subtracts, is unchecked, as are the density, the permittivity and the bonds.", "properties": {}}, "caveats": ["By our own rule, a cell is partly crystallised if its cations' strongest Bragg peak is over half a perfect crystal's. Glassy ones have 0.15 to 0.4 of it, and some lie between.", "The hybrid's gaps of these glasses can miss those of real films by about 2 eV either way. Silica's is 9.9 eV against a measured 8.9 (Afanas'ev and Stesmans, 2000)."], "quench_ps": 14.1, "partly_crystallised": false, "density_g_cm3": 6.625, "optical_permittivity_zz": 3.702, "gap_ev": {"r2scan": 3.824, "hse06": 4.858, "dielectric_dependent_pbe0": 5.772, "dielectric_dependent_pbe0_with_vibrations": 5.353}, "cations": {"Lu": {"anions_around": 5.688, "median_bond_angstrom": 2.203}, "Y": {"anions_around": 6.042, "median_bond_angstrom": 2.276}}, "largest_force_left_ev_angstrom": 0.02, "structure_from_learned_potential": {"lattice_angstrom": [[11.39, 0.0, 0.0], [0.0, 11.39, 0.0], [0.0, 0.0, 11.39]], "sites_fractional": [["Lu", 0.7223, 0.7871, 0.2185], ["Lu", 0.5466, 0.8387, 0.4486], ["Lu", 0.964, 0.5913, 0.5642], ["Y", 0.4546, 0.6586, 0.6798], ["Y", 0.3362, 0.9014, 0.8382], ["O", 0.1125, 0.4507, 0.4627], ["O", 0.488, 0.4743, 0.1397], ["Lu", 0.4172, 0.6053, 0.0055], ["O", 0.8047, 0.8326, 0.8258], ["O", 0.2626, 0.9295, 0.0286], ["O", 0.8547, 0.472, 0.434], ["O", 0.766, 0.6029, 0.9504], ["O", 0.0372, 0.0688, 0.0686], ["Lu", 0.7256, 0.0599, 0.2102], ["O", 0.9705, 0.0616, 0.8093], ["O", 0.3809, 0.7119, 0.4406], ["O", 0.0568, 0.5152, 0.7035], ["O", 0.8184, 0.3496, 0.7954], ["Y", 0.694, 0.5779, 0.4967], ["O", 0.0934, 0.5959, 0.9468], ["Y", 0.5552, 0.0848, 0.9058], ["O", 0.4457, 0.2401, 0.8912], ["Lu", 0.1809, 0.6433, 0.7719], ["O", 0.5804, 0.9218, 0.2728], ["Y", 0.2525, 0.8747, 0.4209], ["O", 0.8294, 0.9244, 0.2879], ["Y", 0.0016, 0.0862, 0.4281], ["Y", 0.1232, 0.15, 0.908], ["O", 0.0302, 0.7497, 0.7125], ["O", 0.4575, 0.0335, 0.7388], ["O", 0.2162, 0.0385, 0.7742], ["O", 0.6198, 0.6853, 0.3484], ["O", 0.9914, 0.2977, 0.9829], ["Y", 0.79, 0.8248, 0.6272], ["O", 0.2944, 0.7815, 0.6873], ["Y", 0.418, 0.2849, 0.0811], ["Y", 0.6875, 0.4923, 0.7931], ["Y", 0.2009, 0.0601, 0.1783], ["O", 0.0995, 0.9356, 0.3099], ["O", 0.476, 0.1863, 0.51], ["Y", 0.4608, 0.3725, 0.5091], ["O", 0.4987, 0.0938, 0.0981], ["O", 0.3234, 0.4533, 0.9587], ["O", 0.5832, 0.6951, 0.1019], ["O", 0.6006, 0.439, 0.3971], ["Lu", 0.9717, 0.2224, 0.1594], ["Lu", 0.8053, 0.3066, 0.9745], ["Y", 0.6042, 0.0881, 0.6148], ["O", 0.006, 0.2088, 0.5805], ["O", 0.0808, 0.4207, 0.1858], ["Y", 0.9269, 0.6754, 0.8655], ["O", 0.1057, 0.7085, 0.4561], ["O", 0.6276, 0.1883, 0.2979], ["Lu", 0.1707, 0.7608, 0.0461], ["O", 0.7327, 0.2225, 0.5568], ["O", 0.6757, 0.9426, 0.5323], ["O", 0.6408, 0.395, 0.9637], ["O", 0.6058, 0.7296, 0.596], ["O", 0.1032, 0.187, 0.2946], ["Y", 0.1193, 0.3495, 0.6341], ["Y", 0.4663, 0.0986, 0.3318], ["Y", 0.4474, 0.8915, 0.1246], ["O", 0.3372, 0.9594, 0.267], ["O", 0.3378, 0.7002, 0.1548], ["O", 0.8039, 0.1418, 0.0577], ["O", 0.2267, 0.2349, 0.059], ["Lu", 0.9315, 0.5065, 0.2657], ["Y", 0.8888, 0.9693, 0.966], ["Y", 0.203, 0.3475, 0.3135], ["Y", 0.6548, 0.7728, 0.9311], ["O", 0.3036, 0.5305, 0.6663], ["O", 0.8661, 0.1765, 0.3091], ["O", 0.3504, 0.2338, 0.2659], ["O", 0.5529, 0.4801, 0.6448], ["O", 0.7279, 0.9006, 0.0624], ["O", 0.3036, 0.2868, 0.6215], ["O", 0.4155, 0.9681, 0.4904], ["O", 0.8163, 0.4045, 0.159], ["O", 0.174, 0.3196, 0.8232], ["Lu", 0.3521, 0.3628, 0.7953], ["Lu", 0.3256, 0.0944, 0.6136], ["Lu", 0.7419, 0.2987, 0.3905], ["Y", 0.9593, 0.8113, 0.3635], ["O", 0.703, 0.1004, 0.786], ["O", 0.883, 0.6779, 0.2295], ["O", 0.8095, 0.6023, 0.6852], ["O", 0.0069, 0.8186, 0.9769], ["O", 0.1745, 0.0122, 0.5329], ["O", 0.5333, 0.6309, 0.8514], ["Lu", 0.672, 0.5145, 0.0954], ["Lu", 0.2416, 0.5882, 0.4917], ["O", 0.5032, 0.8936, 0.9345], ["Lu", 0.1368, 0.4163, 0.9952], ["Y", 0.8541, 0.1927, 0.7016], ["Y", 0.4582, 0.5969, 0.2875], ["Y", 0.0696, 0.9395, 0.6825], ["O", 0.2917, 0.7182, 0.9118], ["O", 0.8425, 0.7136, 0.482], ["O", 0.9359, 0.9386, 0.5442], ["O", 0.3427, 0.4723, 0.3852]]}, "structure_after_r2scan": {"lattice_angstrom": [[11.556, -0.31, 0.331], [-0.31, 11.466, 0.309], [0.331, 0.309, 11.173]], "sites_fractional": [["Lu", 0.7646, 0.7557, 0.1901], ["Lu", 0.5467, 0.8444, 0.4194], ["Lu", 0.9251, 0.5904, 0.6313], ["Y", 0.4813, 0.648, 0.6836], ["Y", 0.3338, 0.9174, 0.8351], ["O", 0.1184, 0.4466, 0.4154], ["O", 0.4742, 0.4855, 0.1425], ["Lu", 0.3983, 0.6006, 0.0019], ["O", 0.7755, 0.7673, 0.8031], ["O", 0.2665, 0.9176, 0.0295], ["O", 0.8581, 0.4733, 0.4729], ["O", 0.7451, 0.6283, 0.0536], ["O", 0.0473, 0.083, 0.0815], ["Lu", 0.75, 0.0406, 0.2839], ["O", 0.9592, 0.0414, 0.833], ["O", 0.3791, 0.7283, 0.4263], ["O", 0.0953, 0.5378, 0.6355], ["O", 0.7342, 0.238, 0.8455], ["Y", 0.7, 0.5911, 0.4696], ["O", 0.0825, 0.5968, 0.9354], ["Y", 0.5714, 0.1073, 0.858], ["O", 0.4864, 0.3006, 0.8354], ["Lu", 0.1743, 0.6593, 0.7617], ["O", 0.5811, 0.9523, 0.2544], ["Y", 0.2571, 0.8861, 0.4268], ["O", 0.8641, 0.9023, 0.2474], ["Y", 0.0336, 0.0921, 0.4392], ["Y", 0.1103, 0.1609, 0.8992], ["O", 0.0079, 0.7335, 0.7357], ["O", 0.4542, 0.0636, 0.7202], ["O", 0.2109, 0.0525, 0.7793], ["O", 0.624, 0.6881, 0.3168], ["O", 0.9776, 0.2975, 0.9834], ["Y", 0.77, 0.8577, 0.626], ["O", 0.2404, 0.8274, 0.687], ["Y", 0.4303, 0.2976, 0.043], ["Y", 0.6494, 0.4263, 0.8108], ["Y", 0.2122, 0.0706, 0.1675], ["O", 0.1065, 0.9522, 0.322], ["O", 0.4572, 0.2018, 0.4878], ["Y", 0.4716, 0.3839, 0.4869], ["O", 0.5008, 0.1184, 0.0461], ["O", 0.3118, 0.4455, 0.9523], ["O", 0.4989, 0.7359, 0.0948], ["O", 0.6292, 0.4385, 0.3668], ["Lu", 0.981, 0.2312, 0.1799], ["Lu", 0.7955, 0.2799, 0.0122], ["Y", 0.5984, 0.0888, 0.5606], ["O", 0.9999, 0.2043, 0.5975], ["O", 0.0817, 0.4108, 0.1707], ["Y", 0.9, 0.6689, 0.9079], ["O", 0.1266, 0.7286, 0.4395], ["O", 0.6445, 0.1746, 0.3505], ["Lu", 0.1678, 0.7479, 0.0472], ["O", 0.7206, 0.2382, 0.5832], ["O", 0.694, 0.9547, 0.4687], ["O", 0.6437, 0.3794, 0.0146], ["O", 0.6098, 0.7424, 0.5718], ["O", 0.1287, 0.2034, 0.2909], ["Y", 0.113, 0.3517, 0.6071], ["Y", 0.4696, 0.1133, 0.3131], ["Y", 0.4645, 0.9263, 0.1027], ["O", 0.3448, 0.9714, 0.257], ["O", 0.2695, 0.6351, 0.156], ["O", 0.8144, 0.1273, 0.1114], ["O", 0.2462, 0.2203, 0.0185], ["Lu", 0.9659, 0.4968, 0.3041], ["Y", 0.9041, 0.9679, 0.0265], ["Y", 0.2335, 0.372, 0.2735], ["Y", 0.635, 0.7698, 0.9343], ["O", 0.317, 0.554, 0.67], ["O", 0.8858, 0.1706, 0.3481], ["O", 0.3677, 0.2457, 0.2317], ["O", 0.5665, 0.4934, 0.6211], ["O", 0.7314, 0.8784, 0.0456], ["O", 0.2957, 0.3059, 0.6063], ["O", 0.4346, 0.9763, 0.4828], ["O", 0.8317, 0.3848, 0.2095], ["O", 0.1525, 0.3392, 0.8037], ["Lu", 0.3349, 0.3839, 0.7745], ["Lu", 0.322, 0.1162, 0.6099], ["Lu", 0.7649, 0.3044, 0.4046], ["Y", 0.9704, 0.8115, 0.3812], ["O", 0.7009, 0.0205, 0.7163], ["O", 0.9028, 0.6604, 0.273], ["O", 0.8263, 0.5156, 0.7834], ["O", 0.9914, 0.8014, 0.0158], ["O", 0.1821, 0.0253, 0.5368], ["O", 0.5389, 0.598, 0.8571], ["Lu", 0.6635, 0.4807, 0.1629], ["Lu", 0.2284, 0.5905, 0.4855], ["O", 0.512, 0.9125, 0.9038], ["Lu", 0.1227, 0.4241, 0.9802], ["Y", 0.8407, 0.1535, 0.7104], ["Y", 0.433, 0.6317, 0.2636], ["Y", 0.0728, 0.9304, 0.697], ["O", 0.2954, 0.7206, 0.8976], ["O", 0.843, 0.7131, 0.521], ["O", 0.9437, 0.9407, 0.5539], ["O", 0.3532, 0.4837, 0.3862]]}, "run_times": ["r²SCAN and HSE06 on the channel's crystal in our DFT code (8 atoms): 15 s on 16 vCPUs (AMD EPYC).", "melt, quench and vibrations of the glass with PET-MAD, 6 runs (100 atoms): 1,882 to 2,860 s each on 4 vCPUs (AMD EPYC).", "r²SCAN relaxation of the glass in our DFT code, 6 runs (100 atoms): 301 to 1,227 s each on 16 vCPUs (AMD EPYC, Intel Xeon).", "levels of the glass in our DFT code, once with HSE06 and twice with dielectric-dependent PBE0, 6 runs (100 atoms): 494 to 802 s each on 16 vCPUs (AMD EPYC, Intel Xeon).", "melt and quench of the insulator on the channel with PET-MAD, 10 runs (215 atoms): 1,007 to 3,226 s each on 16 vCPUs (AMD EPYC).", "r²SCAN relaxation of the stack in our DFT code, 10 runs (215 atoms): 233 to 725 s each on 16 vCPUs (AMD EPYC, Intel Xeon)."]}